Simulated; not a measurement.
{"formula": "Na4Sc3AlS8", "space_group": "R-3m", "property": "band gap", "method": {"name": "HSE06, without phonons or spin–orbit coupling, but for the values that name the coupling", "program": "dft", "known_error": "In our tests on 150 semiconductors to which it gave 1 to 4 eV, HSE06 missed the measured gap by 0.3 eV on average, and was up to about 1 eV too narrow in ionic ones."}, "notes": ["Whether the gap is direct is left open, since the calculated cell is nearly 4 copies of a smaller one, whose bands it folds together."], "structure": {"cell": {"a": 7.431, "c": 19.677}, "sites": [["Na", "3a", 0, 0, 0], ["Na", "9e", 0.5, 0, 0], ["Sc", "9d", 0.5, 0, 0.5], ["Al", "3b", 0, 0, 0.5], ["S", "6c", 0, 0, 0.2394], ["S", "18h", 0.1602, 0.8398, 0.5706]], "relaxed_in": "r²SCAN", "starting_structure": "a calculated one from the Alexandria database"}, "values": {"band_gap_eV": 2.44, "gap_type": null, "least_direct_gap_eV": null, "band_gap_with_spin_orbit_eV": 2.41}, "ground_state": {"method": "r²SCAN", "program": "dft", "energy_above_hull_meV_per_atom": 31, "band_gap_eV": 1.87, "magnetic_order": "none"}, "notes_on_the_results": {"notes": ["The gap with spin–orbit coupling is HSE06's, less the 0.03 eV that the coupling takes from the gap in r²SCAN on this structure."]}, "run_times": {"this_property": ["HSE06 single point with band energies (16 atoms, 3×3×3 k-mesh, bands at 1 k-point): 14 s on 16 vCPUs (Intel Xeon).", "r²SCAN+SOC single point with band energies (16 atoms, 3×3×3 k-mesh, with a search for the band edges over many further k-points): 8 s on 16 vCPUs (Intel Xeon).", "Together these used 5.9 vCPU-minutes.", "Of these, the runs added for a study of the band edges with spin–orbit coupling (methods run: r²SCAN+SOC) used 2.1 vCPU-minutes.", "A calculation may also rest on runs that weren't added for it."]}}